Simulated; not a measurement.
{"formula": "FeSe2", "space_group": "Pnnm", "property": "band gap", "method": {"name": "HSE06, without phonons or spin–orbit coupling, but for the values that name the coupling", "program": "dft", "known_error": "In our tests on eight compounds of Cr, Fe, Co or Ni without moments, HSE06's gap was always wider than the measured one, by 0.5 to 2.3 eV, about as much as it lay above plain r²SCAN's."}, "notes": ["If this gap lies between the filled and the empty d levels of Fe, HSE06 may overstate it, since in pyrite it sets such levels over 1 eV farther apart than GW does (Zhang and Jiang, 2021, Front. Chem. 9, 747972).", "HSE06's band edges were sought on its k-mesh, at points where the ground state's bands lie at or near their edges, and where its own levels pointed to a narrower gap. So a place that symmetry doesn't fix is usually taken from those bands, and is only rough.", "Coordinates of k are in the reciprocal axes of the conventional cell."], "values": {"band_gap_eV": 1.59, "gap_type": "indirect", "valence_top_at": "near k = (0.33, 0, 0)", "conduction_bottom_at": "near k = (0, 0.36, 0)", "least_direct_gap_eV": 2.2, "least_direct_gap_at": "near k = (0.33, 0, 0)", "band_gap_with_spin_orbit_eV": 1.57}, "measured": ["Measured: band gap 1.0 eV (orthorhombic).", "Measured: band gap 0.9 eV."], "structure": {"cell": {"a": 4.783, "b": 5.759, "c": 3.583}, "sites": [["Fe", "2a", 0, 0, 0], ["Se", "4g", 0.2134, 0.3697, 0]], "relaxed_in": "r²SCAN", "starting_structure": "a measured one from the Crystallography Open Database"}, "ground_state": {"method": "r²SCAN", "program": "dft", "energy_above_hull_meV_per_atom": 21, "band_gap_eV": 0.79, "magnetic_order": "none"}, "notes_on_the_results": {"notes": ["The gap with spin–orbit coupling is HSE06's, less the 0.02 eV that the coupling takes from the gap in r²SCAN on this structure."]}, "run_times": {"this_property": ["HSE06 single point with band energies (6 atoms, 192 k-points, bands at 8 k-points): 97 s on 16 vCPUs (AMD EPYC).", "r²SCAN+SOC single point with band energies (6 atoms, 160 k-points, with a search for the band edges): 67 s on 16 vCPUs (AMD EPYC).", "Together these used 44 vCPU-minutes.", "Of these, the runs added for a study of the band edges with spin–orbit coupling used 18 vCPU-minutes."]}}